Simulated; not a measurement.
{"step": "IrCl(CO)3* → IrCl(CO)2* + CO*", "covered_by": "H*, 8 in the cell, or 7.8 a nm²", "face": "IrAl(110)", "about": "Part of a network of reactions for the thermal atomic layer deposition of IrAl on itself. The slab was cut from the crystal at rev-vdW-DF2's lattice (a = 3.006 Å), and is 6.5 Å thick, with its lowest 50% of atoms held and Al and Ir outermost. In rev-vdW-DF2 it had the lowest surface energy, by only 1 to 3%, of 8 endings of 5 low-index faces that aren't polar, each in its smallest cell, at chemical potentials midway between those of the film's equilibria with its two neighbouring solids. In rev-vdW-DF2's tests of this slab with Cl, CO and an adatom, a finer k-mesh than the energies' moved an energy of adsorption by up to 0.04 eV (2.2%), a wider cell (where the site was the same) by 0.02 eV (1.0%), and more held layers by 0.08 eV (4.1%), where the percentages are of those energies' mean size.", "method": "Plane-wave PAW DFT in our DFT code. rev-vdW-DF2 made the structures and vibrations, from starts that learned potentials proposed, and r²SCAN+rVV10, optB88-vdW and RPBE are single points on those structures. optB88-vdW is close kin to rev-vdW-DF2, so their agreement shows little. RPBE has no dispersion, so it binds large fragments too weakly, to the slab and to each other. A star marks what is adsorbed. Energies are electronic, with no zero-point energy unless they say so. PET-MAD ran with D3 dispersion. The slab is Al32Ir32, with its lowest 32 atoms held, in a cell of 1.02 nm² by 25 Å, with a dipole correction. Its k-mesh is 2×2 shifted for structures and 3×3 for energies, which are extrapolated from a Gaussian smearing of 0.2 eV. Each energy had a search for lower electronic states. rev-vdW-DF2's also tested for a magnet, and the other methods have spin only where it found one. In a bond or a structure the slab's atoms are marked (s) and the layer's (l), and z is from the slab's highest atom under the layer alone. Atoms count as bonded within 1.22 times the sum of their covalent radii plus 0.1 Å, and hollows of different stacking aren't told apart. Wavenumbers are with the slab held still, so by the reduced mass the stretch of a bond to one of its atoms is too low, by up to about half where that atom is much the lighter. The layer is held still too, so the stretch of a heavy atom's bond to one of its light atoms can be several times too low. The layer's copies are spectators, and whatever the equation names is added to them. Every structure has that same count, which stay whole on the slab but are arranged anew, and its energy is taken against the layer alone, as its own search arranged it, which needn't be the lowest way. What is added can squeeze the spectators into the rest of a small cell, which can cost more than on a wide face at this coverage. Only a metal atom that is added, bare or in a complex, may bond to spectators, and not if one of its ligands is their like. Any other bond to one counts as another species, and so as another step. Whether such a layer would form, or last at a process's temperature, isn't tested here. Each reactant and product is at its lowest found, in a cell of its own with the whole layer. But IrCl(CO)3* was sought by landing the free molecule, so a lower form may lie behind a barrier. A path may pass through such a form, and the values still count from the given one.", "the_layer_alone_in_rev-vdW-DF2": {"copies_by_their_bonds": {"H to 1 Ir": 8}}, "search": "The learned potential PET-MAD began 18 scans and 40 guesses with the bonds half made, tried tops in 64 further arrangements of the spectators, and refined the lowest. Another search began from a low pose of IrCl(CO)3* that DFT had relaxed, and DFT also tried pulling that apart. DFT tried only the lowest few paths, and a lower one may exist. Moves between sites, of the spectators too, are taken to be faster than the step.", "known_errors": ["Against 15 barriers of small molecules on Ru, Rh, Ir and NiAl, derived from measurements (three are those of functionals that match molecular beams, one of them RPBE), the mean absolute error was 0.41 eV (46% of the mean size) in rev-vdW-DF2, 0.50 (55%) in r²SCAN+rVV10, 0.35 (39%) in optB88-vdW and 0.16 (18%) in RPBE. On average rev-vdW-DF2 put the 7 from the gas 0.56 eV (77%) too low, the 5 splittings on the surface 0.29 eV (31%) too low and the 3 recombinations 0.28 eV (22%) too high. In rev-vdW-DF2, 29 differences between them of over 0.2 eV (0.87 on average) were 58% off, and 86% had the right sign. So rev-vdW-DF2 missed our pass mark (0.2 eV and 25%, with differences under 50% off and 85% right in sign). RPBE met it. Trends between faces are barely tested. No measured case had a halogen, a precursor or a large ligand, or was on Mo or a silicide.", "In all 26 whole reactions that were checked against tabulated enthalpies (of metal halides, carbonyls and RuO₄), all four methods put the way from the gaseous precursor to the film too far uphill, by a mean 1.6 to 1.9 eV a molecule (47% to 57% of the mean size). Their spread doesn't show this error, and how it's shared among the steps is unknown.", "That check is of clean faces. Among spectators only two values were checked, water's binding among O on Ru and CO's barrier to burning among O on Rh (with 0.44 of a layer, against the measured 0.5), and the mean absolute error was 0.18 eV (20% of the mean size) in rev-vdW-DF2, 0.33 (37%) in r²SCAN+rVV10, 0.18 (21%) in optB88-vdW and 0.27 (30%) in RPBE. These are too few for a pass.", "A lower arrangement may exist. A fragment that is no step's reactant has seldom had such a start.", "Of 161 random states and tops on covered faces, a search twice as long from another seed found one lower by over 0.1 eV for 29 (18%), by 1.12 eV at most, and only a higher one for 25. It found one for 1 of the 2 that had none.", "In 14 random cases with no spin in the narrower cells, VASP's r²SCAN+rVV10 gave the saddles' heights over their two ends within 0.008 eV of this program's on average (1.0% of their mean size), and 0.04 eV at worst."], "outcome": "The top is a saddle that was converged on DFT's forces, with a negative curvature along its mode. DFT relaxations from its two sides gave the structures before and after it. Those could stop at 0.05 eV/Å, so either may be a shelf and no true minimum.", "top_above_the_reactants_eV": {"covered": {"rev-vdW-DF2": 0.49, "r²SCAN+rVV10": 0.54, "optB88-vdW": 0.41, "RPBE": 0.47, "range": "0.13 eV, 27% of their mean size (0.13 eV without RPBE)"}, "clean": {"rev-vdW-DF2": 0.12, "r²SCAN+rVV10": 0.15, "optB88-vdW": 0.07, "RPBE": -0.07}}, "top_above_the_free_molecule_eV": {"covered": {"rev-vdW-DF2": -2.59, "r²SCAN+rVV10": -3.17, "optB88-vdW": -2.47, "RPBE": -0.96, "range": "2.21 eV, 96% of their mean size (0.70 eV without RPBE)", "signs": "agree"}, "clean": {"rev-vdW-DF2": -2.94, "r²SCAN+rVV10": -3.34, "optB88-vdW": -2.84, "RPBE": -1.43}}, "rise_of_the_top_from_the_clean_face_eV": {"rev-vdW-DF2": 0.35, "r²SCAN+rVV10": 0.17, "optB88-vdW": 0.37, "RPBE": 0.47, "range": "0.30 eV, 88% of their mean size (0.20 eV without RPBE)", "signs": "agree"}, "entrance": "PET-MAD pressed the molecule through the layer onto the slab and lifted it off in several ways, and DFT relaxed only the highest point of the lowest one or two, with the height of its centre held and springs that keep its bonds from stretching far, which can raise it. A point whose layer then moved by over 0.8 Å is passed over, so the easiest way in may be lower. It lay 2.7 Å from the slab, and at -0.61 eV against the free molecule in rev-vdW-DF2. So no clear barrier over the gas was seen, but the potential may hide one further in. The layer moved by up to 0.4 Å in that relaxation, so a point further in may lie higher.", "rates": {"about": "By transition-state theory, at kT/h over the highest in free energy of the top and the two sides, with no tunnelling, diffusion or count of equivalent paths. Where two fragments meet, a constant is per site, and is to be multiplied by both coverages. The adsorbate's atoms vibrate harmonically on a rigid slab, with imaginary modes and those under 50 cm⁻¹ raised to that, which understates the entropy of what is loosely bound. They leave out the layer's own vibrations and the entropy of its arrangements. The products apart have no energy here, so no rise to them is counted.", "°C": [200, 300, 400], "forward": {"rev-vdW-DF2_zero_point_change_to_the_top_eV": 0.0, "rev-vdW-DF2_prefactor_over_the_top_at_300_°C_per_s": "1.6e+12", "log10_rate_constant_per_s": {"rev-vdW-DF2": [7.0, 7.9, 8.5], "r²SCAN+rVV10": [6.4, 7.5, 8.2], "optB88-vdW": [7.9, 8.6, 9.2], "RPBE": [7.2, 8.1, 8.7], "range": [1.5, 1.1, 1.0], "range_without_RPBE": [1.5, 1.1, 1.0]}}, "from_the_gas": {"about": "Of an ideal gas that is trapped at every collision, and then either leaves or takes this step, on 15 sites a nm². It assumes a free way to where the path begins, which may be a ready hole in the layer, so the real chance may be orders of magnitude lower.", "collisions_per_site_and_s_at_10_Pa": [4600.0, 4200.0, 3800.0], "log10_chance_per_collision_if_the_way_in_is_free": {"rev-vdW-DF2": [0.0, 0.0, 0.0], "r²SCAN+rVV10": [0.0, 0.0, 0.0], "optB88-vdW": [0.0, 0.0, 0.0], "RPBE": [0.0, 0.0, -0.1], "range": [0.0, 0.0, 0.1], "range_without_RPBE": [0.0, 0.0, 0.0]}}}, "in_rev-vdW-DF2": {"apart": {"IrCl(CO)3*": "Ir to 1 Al and 2 Ir; C to 1 Ir (×2); Cl to 1 Al and 1 Ir"}, "along_the_path": {"before": {"eV_against_the_top_on_the_structures_mesh": -0.46, "parting_Ir1–C2_Å": 2.04, "bonded": "Ir to 1 Al and 2 Ir; C to 1 Ir; C to 1 Al and 1 Ir; O to 1 Al; Cl to 2 Al and 1 Ir"}, "top": {"eV_against_the_top_on_the_structures_mesh": 0.0, "parting_Ir1–C2_Å": 2.8, "bonded": "Ir to 1 Al and 1 Ir; C to 1 Ir; C to 1 Al and 1 Ir; O to 1 Al; Cl to 1 Al and 1 Ir"}, "after": {"eV_against_the_top_on_the_structures_mesh": -0.66, "parting_Ir1–C2_Å": 3.6, "bonded": "Ir to 2 Al and 1 Ir; C to 1 Ir; C to 1 Al and 1 Ir; O to 1 Al; Cl to 1 Al and 1 Ir"}}, "at_the_top": {"bonds_to_the_slab_Å": {"Ir1–Al(s)": [2.62], "Ir1–Ir(s)": [2.73], "C2–Ir(s)": [1.9], "C4–Ir(s)": [2.05], "C4–Al(s)": [2.47], "O5–Al(s)": [2.0], "Cl8–Ir(s)": [2.58], "Cl8–Al(s)": [2.63]}, "own_bonds_Å": {"C2–O3": 1.16, "Ir1–C4": 1.87, "C4–O5": 1.26, "Ir1–C6": 1.87, "C6–O7": 1.16}, "bader_charge_e": -1.58, "bader_charges_e": {"Ir1": 0.03, "C2": 0.89, "O3": -1.1, "C4": 0.57, "O5": -1.26, "C6": 0.94, "O7": -1.09, "Cl8": -0.56}, "work_function_eV": {"the_layer_alone": 5.13, "with_it": 5.59}, "wavenumbers_cm-1": "46i 50 56 66 88 97 116 123 138 175 193 339 343 435 444 451 460 495 497 517 699 1481 1933 2014", "to_the_nearest_spectators_Å": ["O5–H(l) 2.52", "C2–H(l) 3.09", "C2–H(l) 3.09"], "structure_Å": "Ir1 0.00 0.00 2.11; C2 -2.50 -1.21 1.79; O3 -2.91 -1.35 2.86; C4 -0.73 1.69 1.75; O5 -1.15 2.78 2.21; C6 0.28 -0.04 3.96; O7 0.48 -0.01 5.10; Cl8 0.46 -2.76 2.00; Al(s) 0.44 -1.25 -0.15; Ir(s) -0.53 1.26 -0.25; Ir(s) -2.27 -1.22 -0.10; Al(s) -1.45 3.65 0.44; Ir(s) 1.35 -3.75 -0.22; H(l) 0.52 4.31 1.11; H(l) -4.81 -3.15 1.11; H(l) -4.89 0.63 1.11"}}, "notes": ["Past the top further bonds part, to give Ir(CO)2* + CO* + Cl*, so the path doesn't end at the equation's products.", "Where a top lies below the reactants or the products, the barrier is only the rise to the higher of those."], "doubts": ["Some of these results are doubtful; see the notes after them."], "notes_on_the_results": {"doubts": ["IrCl(CO)3* is 0.32 eV higher in rev-vdW-DF2 in the lowest pose found with no bond past the usual limit.", "In rev-vdW-DF2 1 of 7 starts of IrCl(CO)3* didn't stay as they were. The lowest of those became Ir(CO)3* + Cl*, 0.04 eV above the given state, which may be short-lived.", "In rev-vdW-DF2 4 of 5 starts of IrCl(CO)3* on the clean face didn't stay as they were. The lowest of those became Ir(CO)3* + Cl*, 0.40 eV below the given state, which may be short-lived.", "On PET-MAD 47 of 112 starts of IrCl(CO)3* on the clean face broke up, so it may split as it lands. Its state is only the lowest that stayed whole."]}, "run_times": ["a search for a fragment's layers with the learned potential PET-MAD (88 atoms): 1,201 s on 16 vCPUs (AMD EPYC).", "anneals by molecular dynamics, and relaxations with a learned potential, and not DFT (72 atoms): 84 s on one shared H100.", "relaxations with a learned potential, and not DFT (72 atoms): 2 s on one shared H100.", "rev-vdW-DF2 relaxation of a slab in our DFT code, 5 runs (72 atoms): 42 to 88 s each on 16 vCPUs (AMD EPYC, Intel Xeon).", "rev-vdW-DF2 single point on a slab in our DFT code, with a search for lower electronic states, 4 runs (72 to 80 atoms): 23 to 584 s each on 16 vCPUs (AMD EPYC, Intel Xeon).", "a search for a fragment's poses with the learned potential PET-MAD (72 atoms): 858 s on 16 vCPUs (AMD EPYC).", "a search for a step's saddles with the learned potential PET-MAD, 3 runs (72 to 80 atoms): 655 to 1,933 s each on 16 vCPUs (AMD EPYC, Intel Xeon).", "a search for a fragment's poses among spectators with the learned potential PET-MAD (80 atoms): 679 s on 16 vCPUs (AMD EPYC).", "rev-vdW-DF2 search for a saddle and its ends in our DFT code, with the learned potential PET-MAD choosing the steps, 5 runs (80 atoms): 1,515 to 6,703 s each on 16 vCPUs (AMD EPYC, Intel Xeon).", "r²SCAN+rVV10 single point on a slab in our DFT code, with a search for lower electronic states, 2 runs (72 to 80 atoms): 123 to 211 s each on 16 vCPUs (AMD EPYC, Intel Xeon).", "optB88-vdW single point on a slab in our DFT code, with a search for lower electronic states, 2 runs (72 to 80 atoms): 41 to 50 s each on 16 vCPUs (AMD EPYC, Intel Xeon).", "RPBE single point on a slab in our DFT code, with a search for lower electronic states, 2 runs (72 to 80 atoms): 29 to 63 s each on 16 vCPUs (AMD EPYC, Intel Xeon).", "rev-vdW-DF2 relaxation of a held top in our DFT code, with the learned potential PET-MAD choosing the steps, 2 runs (80 atoms): 60 to 80 s each on 16 vCPUs (AMD EPYC, Intel Xeon).", "rev-vdW-DF2 force constants of an adsorbate by finite differences in our DFT code, 2 runs (80 atoms): 414 to 562 s each on 16 vCPUs (Intel Xeon)."]}